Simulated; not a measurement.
{"formula": "CaRu4P12", "space_group": "Im-3", "property": "band gap", "method": {"name": "HSE06, without phonons or spin–orbit coupling", "program": "dft", "known_error": "In our tests HSE06 closed several narrow gaps, of up to 0.3 eV, and an optical one of 0.75 eV. A zero can also be false where the real crystal has a lower symmetry."}, "values": {"band_gap_eV": 0.0}, "structure": {"cell": {"a": 8.059}, "sites": [["Ca", "2a", 0, 0, 0], ["Ru", "8c", 0.25, 0.25, 0.25], ["P", "24g", 0, 0.1426, 0.3589]], "relaxed_in": "r²SCAN", "starting_structure": "a calculated one from the Alexandria database"}, "ground_state": {"method": "r²SCAN", "program": "dft", "energy_above_hull_meV_per_atom": 29, "band_gap_eV": 0.0, "magnetic_order": "none"}, "run_times": {"this_property": ["HSE06 single point with band energies (17 atoms, 4×4×4 k-mesh, bands at 1 k-point): 24 s on 16 vCPUs (AMD EPYC)."]}}